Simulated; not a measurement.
{"formula": "K2AgIn3Se6", "space_group": "C2/c", "property": "each d shell's own U and V, and the gap and moments with them", "method": {"name": "linear response for U and V, starting from the crystal as relaxed in r²SCAN+rVV10", "program": "dft", "settings": {"element": "Ag"}, "run_in": "PBEsol+U+V", "as_run": ["Linear response in the DFT code, in PBEsol, gives this crystal no U. Ag has a full d shell, with every orbital at least 98% filled, and a full shell barely responds to a shift of its levels, so that a U from it would mean nothing."], "in_general": "U, the repulsion within a d shell, and V, that with the ligands' p shells, come from their occupations' response to shifted levels, self-consistently in PBEsol, on the ground state's structure and magnetic order. A U belongs to its functional and orbitals, here the 2+ ions'. Gaps missed measured ones by 0.7 eV on average. A 3d oxide's valence top can be falsely O p, as in LiCoO₂. The DFT code calculates the states, their responses and each U and V. Our own scripts take means, gaps and orbitals' shares from its outputs, and the middle of any V that it gives only as a range."}, "structure": {"cell": {"a": 11.674, "b": 11.668, "c": 21.268, "beta": 98.1}, "sites": [["K", "8f", 0.07, 0.1775, 0.0837], ["K", "8f", 0.1545, 0.4504, 0.4163], ["Ag", "4e", 0, 0.0628, 0.25], ["Ag", "4e", 0, 0.5667, 0.25], ["In", "8f", 0.0355, 0.1845, 0.8901], ["In", "8f", 0.2132, 0.4364, 0.6107], ["In", "8f", 0.247, 0.186, 0.75], ["Se", "8f", 0.046, 0.3345, 0.5375], ["Se", "8f", 0.0995, 0.4258, 0.1743], ["Se", "8f", 0.118, 0.0531, 0.6736], ["Se", "8f", 0.1396, 0.2018, 0.3262], ["Se", "8f", 0.1565, 0.0363, 0.9628], ["Se", "8f", 0.1563, 0.317, 0.8267]], "relaxed_in": "r²SCAN+rVV10", "starting_structure": "a calculated one from the Materials Project"}, "values": {"mean_U_by_linear_response_in_eV": null, "mean_V_to_the_ligands_by_linear_response_in_eV": null, "band_gap_by_PBEsol+U+V_in_eV": null, "largest_moment_of_an_atom_by_PBEsol+U+V_in_μB": null, "d_share_of_the_valence-band_top_by_PBEsol+U+V_in_%": null}, "notes_on_the_results": {"notes": ["Linear response in the DFT code, in PBEsol, gives this crystal no U. Ag has a full d shell, with every orbital at least 98% filled, and a full shell barely responds to a shift of its levels, so that a U from it would mean nothing."]}, "run_times": {"this_calculation": ["PBEsol+U+V ground state (48 atoms, 4 k-points): 23 s on 60 vCPUs (AMD EPYC)."]}}